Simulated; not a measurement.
{"series": "Wet etching of Si(CH₃)–O at a corner of the cage Si₄O₆, whose other corners bear H, with 3 further water molecules", "what_changes": "the etchant", "about": "These values are gathered from the members' own records, and the series may have further members that aren't given here. A pair of members is compared in the methods that have both. The methods disagree on it if two put it in opposite orders, each by more than any stated margin, and it's otherwise too close to tell if one is within that margin. Signs are counted likewise. A percentage is null where the mean size is within the margin. Agreement between methods doesn't show that they're right.", "quantities": [{"quantity": "the free-energy barrier at 25 °C, in kJ/mol, as the largest rise from the separate reactants, their complex or an intermediate", "methods_and_checks": ["Each cluster is a free molecule, whose name gives the bond that breaks after a dash, or as atoms 1 and 2 of its SMILES, and one step's rate isn't a film's etch rate. The functionals' values are def2-TZVPD single points by PySCF 2.15.1, in SMD water unless another continuum is named, on B3LYP-D4's structures, which a learned potential proposed, and with B3LYP-D4's vibrations. Any CCSD(T) is Psi4 1.11's DLPNO, with MP2's correction to the basis limit and ωB97M-V's solvation. The separate reactants are the cluster alone, and the etchant with its waters, each at 1 mol/L but for water, which is pure. Every method's barrier is along the path whose top is the lowest found by ωB97M-V, though it may start from a minimum beside that path, and every method's highest free energy is on that same path, which needn't be the lowest by the other methods. These calculations missed their check against measurements. ωB97M-V's barriers are 13 kJ/mol (17%) off on average for molecules in water, and order 49 of 53 clearly different pairs rightly, but its differences are about as far off as the measured ones are large. Against films' etch rates it's 27 kJ/mol (30%) off for Si, Ge and their compounds, and 44 (54%) too low for metals' oxides. It orders only 24 of 35 clear pairs of films rightly, and wrongly makes nitride faster than silica in dilute HF, and Ge slower than Si in H₂O₂.", {"for": ["OH⁻", "H₃O⁺ (hydrolysis)", "water, helped by H₃PO₄"], "about": "Water's own path also runs in such a bath, so a barrier above water's doesn't mean that this etchant slows the step."}, {"for": ["H₃O⁺ (hydrolysis)"], "about": "H₃O⁺ has to stay beside the bond, and one of its own few waters attacks, so its barrier is probably higher than in a bath. "}, {"for": ["HF with H₃O⁺"], "about": "The etchant's parts start together, and the cost of bringing them together from a dilute bath is left out."}], "members": [{"member": "water", "note": "Direct.", "ωB97M-V": 84.6, "PBE0-D3(BJ)": 79.8, "r²SCAN-D4": 70.0, "LC-ωPBE-D3(BJ)": 81.0, "ωB97M-V in C-PCM": 96.3}, {"member": "OH⁻", "note": "Associative.", "ωB97M-V": 51.5, "PBE0-D3(BJ)": 55.3, "r²SCAN-D4": 47.9, "LC-ωPBE-D3(BJ)": 57.4, "ωB97M-V in C-PCM": 53.2}, {"member": "H₃O⁺ (hydrolysis)", "note": "Direct.", "PBE0-D3(BJ)": 77.0, "r²SCAN-D4": 73.9, "LC-ωPBE-D3(BJ)": 76.6, "ωB97M-V in C-PCM": 79.7}, {"member": "HF", "note": "Associative.", "ωB97M-V": 58.6, "PBE0-D3(BJ)": 60.5, "r²SCAN-D4": 54.7, "LC-ωPBE-D3(BJ)": 61.0, "ωB97M-V in C-PCM": 66.6}, {"member": "F⁻", "note": "Associative.", "ωB97M-V": 42.0, "PBE0-D3(BJ)": 49.1, "r²SCAN-D4": 40.9, "LC-ωPBE-D3(BJ)": 48.5, "ωB97M-V in C-PCM": 47.3}, {"member": "HF₂⁻", "note": "Associative.", "ωB97M-V": 54.9, "PBE0-D3(BJ)": 59.9, "r²SCAN-D4": 51.5, "LC-ωPBE-D3(BJ)": 64.2, "ωB97M-V in C-PCM": 55.1}, {"member": "HF with H₃O⁺", "note": "Associative. Its zero leaves out the coming together of HF and H₃O⁺ from a dilute bath, whose free energy is +21 kJ/mol by ωB97M-V at 1 mol/L, from three waters round each.", "ωB97M-V": 75.0, "PBE0-D3(BJ)": 75.8, "r²SCAN-D4": 71.5, "LC-ωPBE-D3(BJ)": 76.4, "ωB97M-V in C-PCM": 92.8}, {"member": "H₃PO₄", "note": "Associative.", "ωB97M-V": 71.8, "PBE0-D3(BJ)": 67.9, "r²SCAN-D4": 62.4, "LC-ωPBE-D3(BJ)": 65.7, "ωB97M-V in C-PCM": 78.0}, {"member": "water, helped by H₃PO₄", "note": "Direct.", "ωB97M-V": 76.5, "PBE0-D3(BJ)": 73.2, "r²SCAN-D4": 67.3, "LC-ωPBE-D3(BJ)": 72.3, "ωB97M-V in C-PCM": 78.4}]}, {"quantity": "the path's highest free energy above the separate reactants at 25 °C, in kJ/mol", "methods_and_checks": ["Each cluster is a free molecule, whose name gives the bond that breaks after a dash, or as atoms 1 and 2 of its SMILES, and one step's rate isn't a film's etch rate. The functionals' values are def2-TZVPD single points by PySCF 2.15.1, in SMD water unless another continuum is named, on B3LYP-D4's structures, which a learned potential proposed, and with B3LYP-D4's vibrations. Any CCSD(T) is Psi4 1.11's DLPNO, with MP2's correction to the basis limit and ωB97M-V's solvation. The separate reactants are the cluster alone, and the etchant with its waters, each at 1 mol/L but for water, which is pure. Every method's barrier is along the path whose top is the lowest found by ωB97M-V, though it may start from a minimum beside that path, and every method's highest free energy is on that same path, which needn't be the lowest by the other methods. These calculations missed their check against measurements. ωB97M-V's barriers are 13 kJ/mol (17%) off on average for molecules in water, and order 49 of 53 clearly different pairs rightly, but its differences are about as far off as the measured ones are large. Against films' etch rates it's 27 kJ/mol (30%) off for Si, Ge and their compounds, and 44 (54%) too low for metals' oxides. It orders only 24 of 35 clear pairs of films rightly, and wrongly makes nitride faster than silica in dilute HF, and Ge slower than Si in H₂O₂.", {"for": ["OH⁻", "H₃O⁺ (hydrolysis)", "water, helped by H₃PO₄"], "about": "Water's own path also runs in such a bath, so a barrier above water's doesn't mean that this etchant slows the step."}, {"for": ["H₃O⁺ (hydrolysis)"], "about": "H₃O⁺ has to stay beside the bond, and one of its own few waters attacks, so its barrier is probably higher than in a bath. "}, {"for": ["HF with H₃O⁺"], "about": "The etchant's parts start together, and the cost of bringing them together from a dilute bath is left out."}], "members": [{"member": "water", "ωB97M-V": 84.6, "PBE0-D3(BJ)": 79.8, "r²SCAN-D4": 70.0, "LC-ωPBE-D3(BJ)": 81.0, "ωB97M-V in C-PCM": 96.3}, {"member": "OH⁻", "ωB97M-V": 51.5, "PBE0-D3(BJ)": 55.3, "r²SCAN-D4": 47.9, "LC-ωPBE-D3(BJ)": 57.4, "ωB97M-V in C-PCM": 53.2}, {"member": "H₃O⁺ (hydrolysis)", "PBE0-D3(BJ)": 77.0, "r²SCAN-D4": 73.9, "LC-ωPBE-D3(BJ)": 76.6, "ωB97M-V in C-PCM": 79.7}, {"member": "HF", "ωB97M-V": 58.6, "PBE0-D3(BJ)": 60.5, "r²SCAN-D4": 54.7, "LC-ωPBE-D3(BJ)": 61.0, "ωB97M-V in C-PCM": 66.6}, {"member": "F⁻", "ωB97M-V": 42.0, "PBE0-D3(BJ)": 49.1, "r²SCAN-D4": 40.9, "LC-ωPBE-D3(BJ)": 48.5, "ωB97M-V in C-PCM": 47.3}, {"member": "HF₂⁻", "ωB97M-V": 54.9, "PBE0-D3(BJ)": 59.9, "r²SCAN-D4": 51.5, "LC-ωPBE-D3(BJ)": 64.2, "ωB97M-V in C-PCM": 55.1}, {"member": "HF with H₃O⁺", "ωB97M-V": 75.0, "PBE0-D3(BJ)": 75.8, "r²SCAN-D4": 71.5, "LC-ωPBE-D3(BJ)": 76.4, "ωB97M-V in C-PCM": 92.8}, {"member": "H₃PO₄", "ωB97M-V": 71.8, "PBE0-D3(BJ)": 67.9, "r²SCAN-D4": 62.4, "LC-ωPBE-D3(BJ)": 65.7, "ωB97M-V in C-PCM": 78.0}, {"member": "water, helped by H₃PO₄", "ωB97M-V": 76.5, "PBE0-D3(BJ)": 73.2, "r²SCAN-D4": 67.3, "LC-ωPBE-D3(BJ)": 72.3, "ωB97M-V in C-PCM": 78.4}]}, {"quantity": "the free energy of the whole reaction with the neutral reagent, between separate molecules with no explicit water at 25 °C, in kJ/mol", "methods_and_checks": ["Each cluster is a free molecule, whose name gives the bond that breaks after a dash, or as atoms 1 and 2 of its SMILES, and one step's rate isn't a film's etch rate. The functionals' values are def2-TZVPD single points by PySCF 2.15.1, in SMD water unless another continuum is named, on B3LYP-D4's structures, which a learned potential proposed, and with B3LYP-D4's vibrations. Any CCSD(T) is Psi4 1.11's DLPNO, with MP2's correction to the basis limit and ωB97M-V's solvation. The separate reactants are the cluster alone, and the etchant with its waters, each at 1 mol/L but for water, which is pure.", "Against eight measured equilibria, ωB97M-V's net reactions are 28 kJ/mol (109%) too favourable for the four in which HF replaces a borate's OH, and 6 (47%) off on average for the rest.", {"for": ["HF"], "about": "Against the NBS tables (Wagman et al., J. Phys. Chem. Ref. Data 11, Suppl. 2, 1982), ωB97M-V in SMD hydrates a lone HF 14 kJ/mol (43%) too weakly, and a water 4 kJ/mol (16%) too strongly, which by itself makes the side with HF too high."}], "members": [{"member": "water", "ωB97M-V": -39.7, "PBE0-D3(BJ)": -44.0, "r²SCAN-D4": -46.8, "LC-ωPBE-D3(BJ)": -39.4, "CCSD(T)": -42.1, "ωB97M-V in C-PCM": -39.2}, {"member": "HF", "ωB97M-V": -74.3, "PBE0-D3(BJ)": -76.3, "r²SCAN-D4": -83.4, "LC-ωPBE-D3(BJ)": -71.8, "CCSD(T)": -77.0, "ωB97M-V in C-PCM": -72.8}, {"member": "H₃PO₄", "ωB97M-V": -47.8, "PBE0-D3(BJ)": -55.3, "r²SCAN-D4": -56.4, "LC-ωPBE-D3(BJ)": -51.2, "CCSD(T)": -50.7, "ωB97M-V in C-PCM": -50.6}], "agreement": {"margin": 4.0, "all methods": {"on_each_member's_sign": {"agree": 3, "disagree": 0}, "on_each_pair's_order": {"agree": 3, "disagree": 0}}, "PBE0-D3(BJ) against ωB97M-V": {"on_each_member's_sign": {"agree": 3, "disagree": 0}, "on_each_pair's_order": {"agree": 3, "disagree": 0}, "mean_difference": -4.6, "mean_absolute_difference_as_percent_of_the_mean_size": 8.5, "mean_absolute_difference_in_changes_between_members_as_percent_of_their_mean_size": 15.9}, "r²SCAN-D4 against ωB97M-V": {"on_each_member's_sign": {"agree": 3, "disagree": 0}, "on_each_pair's_order": {"agree": 3, "disagree": 0}, "mean_difference": -8.27, "mean_absolute_difference_as_percent_of_the_mean_size": 15.3, "mean_absolute_difference_in_changes_between_members_as_percent_of_their_mean_size": 5.8}, "LC-ωPBE-D3(BJ) against ωB97M-V": {"on_each_member's_sign": {"agree": 3, "disagree": 0}, "on_each_pair's_order": {"agree": 3, "disagree": 0}, "mean_difference": -0.2, "mean_absolute_difference_as_percent_of_the_mean_size": 3.8, "mean_absolute_difference_in_changes_between_members_as_percent_of_their_mean_size": 17.1}, "CCSD(T) against ωB97M-V": {"on_each_member's_sign": {"agree": 3, "disagree": 0}, "on_each_pair's_order": {"agree": 3, "disagree": 0}, "mean_difference": -2.67, "mean_absolute_difference_as_percent_of_the_mean_size": 4.9, "mean_absolute_difference_in_changes_between_members_as_percent_of_their_mean_size": 1.4}, "ωB97M-V in C-PCM against ωB97M-V": {"on_each_member's_sign": {"agree": 3, "disagree": 0}, "on_each_pair's_order": {"agree": 3, "disagree": 0}, "mean_difference": -0.267, "mean_absolute_difference_as_percent_of_the_mean_size": 3.0, "mean_absolute_difference_in_changes_between_members_as_percent_of_their_mean_size": 12.4}}}]}